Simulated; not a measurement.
{"conductor": "NbAs (TaAs type)", "space_group": "I4_1md (109)", "shape": "a free-standing (112) film whose faces are the two unlike sides of one cut, with the upper ending in Nb", "atoms_in_the_bare_cut's_repeat": "Nb6As6", "cover_on_the_upper_face": "N", "nominal_thickness_nm_at_r²SCAN's_lattice": 0.68, "series": ["The (112) films of NbAs (TaAs type) whose faces are the two unlike sides of one cut, with the upper ending in Nb, with N on the upper face", "Covers on the 0.68 nm (112) film of NbAs (TaAs type) whose faces are the two unlike sides of one cut, with the upper ending in Nb"], "about": "The ballistic conductance counts the channels that are open along the current, with the atoms at rest. It's the most that this perfect periodic structure could pass, with ideal contacts, and isn't a resistivity: a real line conducts far less once it's longer than a mean free path, and roughness can scatter its surface's states most.", "method": "Plane-wave PAW DFT in VASP, in r²SCAN, PBEsol, RPBE and PBEsol+SOC, at 450 eV, with the datasets N, As and Nb_pv, about 13 Å of vacuum and no dipole correction. The structure is r²SCAN's, and in PBEsol and RPBE it's scaled evenly to that method's own bulk volume, without being relaxed again. PBEsol+SOC adds spin–orbit coupling to PBEsol's converged potential, without further self-consistency. The self-consistent run, which gives the work function, has a Gaussian smearing of 0.06 eV, and k-points that span 60 Å or more. In its fixed potential we took the bands and their slopes at 216 k-points in r²SCAN. Our own script then continued each level linearly across its cell of that mesh, found the chemical potential at 300 K, and averaged the number of open channels over the electrons' energies. The bulk's values are calculated likewise, along the same direction, with our tests' finer mesh and shorter step, which may still leave them a few per cent too high. The nominal thickness is that of a layer that holds the conductor's atoms at the bulk's mean volume for an atom. The adsorption energy is over the bare film and half of a molecule of N2, at 0 K and with no zero-point energy, so a negative one binds. 1 fΩ m² is 10⁻¹⁵ Ω m², and one quantum is 77.5 µS.", "structure_found_by": "It's a flat cut through the crystal. It keeps r²SCAN's bulk lattice along its plane, in the shortest repeat. PBEsol relaxed all its atoms, both as cut and from a shaken start with no symmetry. The shaken one ended no lower, to within 5 meV, so r²SCAN then relaxed the other. Longer repeats and other packings weren't searched, so it needn't be the lowest form, and a real film might reconstruct or break up. One N atom in each repeat was then set on the upper face at 6 places in turn, and the whole film was shaken and relaxed in PBEsol. Those ended up to 1.67 eV apart, and r²SCAN relaxed the lowest, in any symmetry that it nearly had and that cost it no energy. Other coverages, other orders and starts beneath the face weren't tried. The cover has one atom in each repeat of the bare film, or 3.2 per nm². It's perfectly ordered, so it changes the bands but scatters nothing. Its atoms lie 4.9 Å apart, in rows that are 6.4 Å apart and run at 0° to [1-10] and 90° to [11-1]. r²SCAN's relaxation has 0.1 eV of smearing, and k-points that span 40 Å or more. With those it also tried a start with parallel moments and one with mixed signs. The cell is 0.015 eV lower with moments, so it was relaxed again with them, and the other methods start from those. Each method's final run also started from larger moments, whose state is taken, with no further relaxation, if it's over 3 meV lower. Another magnetic order may be lower still. The bare film, with which it's compared, is magnetic.", "tests": "Our sums gave free electrons' exact conductance within 1% in one, two and three dimensions, but they can miscount at a node or a small gap, usually upwards, unless the mesh there is very fine. Several metals' bulk conductances are within about 1% of those that a second code, our DFT code, gave by another method, and CoSi's and CuAl2's within 3%. A finer mesh moved most tested bulks' by at most about 1%. In seven films, of Cu, Ru, Mo, NiAl, MoP, CoSi and NbAs, a cutoff of 600 eV, 5 Å more vacuum, denser k-points or a finer mesh for the bands moved r²SCAN's conductance by at most 1.1%, its excess energy by 0.4% and its work function by 0.03 eV (0.7%). ", "lab_check": "The conductance hasn't been checked against measurements. The work functions missed our check, on 24 clean faces of ten elements, in films of 1.5 nm or more, against Derry, Kern and Worth's recommended values (as arXiv:1902.07811 quotes them). On average r²SCAN's were 0.28 eV (5.9%) off, PBEsol's 0.20 eV (4.2%) and RPBE's 0.41 eV (8.7%), mostly too low, where our mark was 5%. Their changes between faces were 38 to 43% off, against a mark of 35%, though about 89% had the right sign.", "doubts": ["Some of these results are doubtful; see the notes after them."], "results": {"r²SCAN": {"ballistic_conductance_along": {"[1-10]": {"in_quanta_of_2e2_over_h_per_nm_of_width": 0.544, "per_area_of_the_cross_section_per_fOhm_m2": 0.062, "the_bulk's_per_fOhm_m2": 0.0521, "over_the_bulk's": 1.19, "over_the_bare_film's": 2.36, "quanta_with_the_chemical_potential_shifted_by_eV": {"-0.2": 1.61, "-0.1": 1.34, "+0.1": 1.32, "+0.2": 2.01}, "percent_in_the_up_spin": 72, "conductivity_over_the_bulk's_if_all_states_had_one_lifetime": 0.314}, "[11-1]": {"in_quanta_of_2e2_over_h_per_nm_of_width": 0.785, "per_area_of_the_cross_section_per_fOhm_m2": 0.0895, "the_bulk's_per_fOhm_m2": 0.0291, "over_the_bulk's": 3.08, "over_the_bare_film's": 2.08, "quanta_with_the_chemical_potential_shifted_by_eV": {"-0.2": 1.82, "-0.1": 1.65, "+0.1": 1.44, "+0.2": 2.03}, "percent_in_the_up_spin": 53, "conductivity_over_the_bulk's_if_all_states_had_one_lifetime": 1.98}}, "density_of_states_at_the_chemical_potential_per_eV_and_atom_of_the_conductor": 0.236, "the_bulk's_density_of_states": 0.0445, "mean_of_the_two_faces'_work_functions_eV": 4.76, "adsorption_energy_eV_per_atom": -1.15, "moments_in_the_atoms'_spheres_muB": {"least": -0.13, "most": 0.63, "sum": 0.88}}, "PBEsol": {"lengths_scaled_by": 0.9915, "ballistic_conductance_along": {"[1-10]": {"in_quanta_of_2e2_over_h_per_nm_of_width": 1.75, "per_area_of_the_cross_section_per_fOhm_m2": 0.202, "the_bulk's_per_fOhm_m2": 0.0565, "over_the_bulk's": 3.57, "over_the_bare_film's": 0.493, "quanta_with_the_chemical_potential_shifted_by_eV": {"-0.2": 1.2, "-0.1": 1.28, "+0.1": 1.71, "+0.2": 1.9}, "conductivity_over_the_bulk's_if_all_states_had_one_lifetime": 0.948}, "[11-1]": {"in_quanta_of_2e2_over_h_per_nm_of_width": 2.28, "per_area_of_the_cross_section_per_fOhm_m2": 0.263, "the_bulk's_per_fOhm_m2": 0.0316, "over_the_bulk's": 8.31, "over_the_bare_film's": 0.626, "quanta_with_the_chemical_potential_shifted_by_eV": {"-0.2": 1.26, "-0.1": 1.41, "+0.1": 2.68, "+0.2": 2.68}, "conductivity_over_the_bulk's_if_all_states_had_one_lifetime": 4.51}}, "density_of_states_at_the_chemical_potential_per_eV_and_atom_of_the_conductor": 0.764, "the_bulk's_density_of_states": 0.0483, "mean_of_the_two_faces'_work_functions_eV": 4.72, "adsorption_energy_eV_per_atom": -1.4, "moments_in_the_atoms'_spheres_muB": "none"}, "RPBE": {"lengths_scaled_by": 1.0074, "ballistic_conductance_along": {"[1-10]": {"in_quanta_of_2e2_over_h_per_nm_of_width": 1.69, "per_area_of_the_cross_section_per_fOhm_m2": 0.191, "the_bulk's_per_fOhm_m2": 0.0556, "over_the_bulk's": 3.44, "over_the_bare_film's": 2.01, "quanta_with_the_chemical_potential_shifted_by_eV": {"-0.2": 1.2, "-0.1": 1.15, "+0.1": 1.62, "+0.2": 1.88}, "conductivity_over_the_bulk's_if_all_states_had_one_lifetime": 0.936}, "[11-1]": {"in_quanta_of_2e2_over_h_per_nm_of_width": 2.26, "per_area_of_the_cross_section_per_fOhm_m2": 0.256, "the_bulk's_per_fOhm_m2": 0.0312, "over_the_bulk's": 8.22, "over_the_bare_film's": 1.93, "quanta_with_the_chemical_potential_shifted_by_eV": {"-0.2": 1.31, "-0.1": 1.34, "+0.1": 2.57, "+0.2": 2.63}, "conductivity_over_the_bulk's_if_all_states_had_one_lifetime": 4.45}}, "density_of_states_at_the_chemical_potential_per_eV_and_atom_of_the_conductor": 0.807, "the_bulk's_density_of_states": 0.0529, "mean_of_the_two_faces'_work_functions_eV": 4.52, "adsorption_energy_eV_per_atom": -0.99, "moments_in_the_atoms'_spheres_muB": "none"}, "PBEsol+SOC": {"lengths_scaled_by": 0.9915, "ballistic_conductance_along": {"[1-10]": {"in_quanta_of_2e2_over_h_per_nm_of_width": 1.77, "per_area_of_the_cross_section_per_fOhm_m2": 0.203, "the_bulk's_per_fOhm_m2": 0.0474, "over_the_bulk's": 4.29, "quanta_with_the_chemical_potential_shifted_by_eV": {"-0.2": 1.21, "-0.1": 1.29, "+0.1": 1.68, "+0.2": 1.89}, "conductivity_over_the_bulk's_if_all_states_had_one_lifetime": 1.25}, "[11-1]": {"in_quanta_of_2e2_over_h_per_nm_of_width": 2.27, "per_area_of_the_cross_section_per_fOhm_m2": 0.261, "the_bulk's_per_fOhm_m2": 0.0274, "over_the_bulk's": 9.51, "quanta_with_the_chemical_potential_shifted_by_eV": {"-0.2": 1.27, "-0.1": 1.41, "+0.1": 2.66, "+0.2": 2.61}, "conductivity_over_the_bulk's_if_all_states_had_one_lifetime": 5.57}}, "density_of_states_at_the_chemical_potential_per_eV_and_atom_of_the_conductor": 0.778, "the_bulk's_density_of_states": 0.0473}}, "agreement_on_the_conductance_per_area": {"[1-10]": {"range_across_methods_as_percent_of_their_mean": 86, "it_is": "above the bulk's in every method"}, "[11-1]": {"range_across_methods_as_percent_of_their_mean": 80, "it_is": "above the bulk's in every method"}}, "inside_the_film": {"about": "In r²SCAN. The shares of the conductance along [1-10] weigh each state by its projections on the atoms' spheres, which favour d orbitals.", "layers": 6, "spacings_of_the_top_layers_in_the_bulk_and_here_A": [[0.372, 0.39], [1.893, 1.976], [0.372, 0.32]], "the_cover": {"atoms_per_nm2": 3.2, "height_over_the_conductor's_highest_atom_A": 1.17, "bonds_within_1.25_times_its_shortest_A": {"Nb": [1.89, 1.94]}, "percent_of_the_conductance": 1.7}, "percent_of_the_conductance_by_layer_from_the_top": [["Nb2", 26.1], ["As2", 4.0], ["Nb2", 25.7], ["As2", 2.8], ["Nb2", 35.6], ["As2", 4.2]]}, "structure_in_r²SCAN": {"repeat_A": [[4.9062, 0.0, 0.0], [0.0, 6.3826, 0.0]], "currents'_directions": {"[1-10]": [1.0, 0.0, 0.0], "[11-1]": [0.0, -1.0, 0.0]}, "atoms_A": [["As", 3.807, 2.08, 7.431], ["As", 2.374, 5.269, 7.382], ["Nb", 1.303, 1.184, 7.997], ["Nb", -0.043, 4.374, 8.028], ["As", 1.267, 3.045, 9.802], ["As", 0.056, -0.14, 9.799], ["Nb", 3.738, 2.172, 10.17], ["Nb", 2.526, 5.31, 10.072], ["As", 3.519, 4.008, 12.286], ["As", 2.453, 0.739, 11.909], ["Nb", 0.954, 2.798, 12.514], ["Nb", -0.04, 0.068, 12.46], ["N", 0.122, 1.564, 13.681]], "their_moments_muB": [-0.03, -0.03, 0.61, 0.54, -0.02, -0.01, -0.02, -0.04, 0.0, 0.0, -0.03, -0.1, 0.0]}, "notes_on_the_results": {"doubts": ["It has moments in r²SCAN, unlike the bulk in these runs. r²SCAN tends to overestimate a metal's moments, so they may be too large or spurious.", "The methods differ by over half on the largest moment, which is part of their spread.", "In r²SCAN the conductance changes by over half within 0.1 eV of the chemical potential, so a small error in the levels would move it much.", "Of the bare film. In r²SCAN it has a gap, so only thermal carriers conduct, and their number is very unsure, as these functionals usually underestimate gaps. The work function is then counted from within that gap.", "Of the bare film. In RPBE the conductance changes by over half within 0.1 eV of the chemical potential, so a small error in the levels would move it much."]}, "run_times": ["r²SCAN relaxation of a bulk crystal, in VASP, 2 runs (4 atoms): 49 to 277 s each on 16 vCPUs (AMD EPYC).", "r²SCAN bands of a bulk crystal, in VASP (4 atoms): 8,225 s on 32 vCPUs (AMD EPYC).", "PBEsol relaxation of a bulk crystal, in VASP, 2 runs (4 atoms): 22 to 97 s each on 16 vCPUs (AMD EPYC, Intel Xeon).", "PBEsol bands of a bulk crystal, in VASP (4 atoms): 2,937 s on 32 vCPUs (AMD EPYC).", "RPBE relaxation of a bulk crystal, in VASP, 2 runs (4 atoms): 27 to 112 s each on 16 vCPUs (AMD EPYC, Intel Xeon).", "RPBE bands of a bulk crystal, in VASP (4 atoms): 5,113 s on 32 vCPUs (AMD EPYC).", "PBEsol bands with spin–orbit coupling of a bulk crystal, in VASP (4 atoms): 16,429 s on 32 vCPUs (AMD EPYC).", "PBEsol relaxation of a film, in VASP, 9 runs (12 to 13 atoms): 260 to 2,672 s each on 16 vCPUs (AMD EPYC, Intel Xeon).", "r²SCAN relaxation of a film, in VASP, 4 runs (12 to 13 atoms): 1,527 to 3,307 s each on 16 vCPUs (AMD EPYC, Intel Xeon).", "r²SCAN single point of a film, in VASP, 7 runs (12 to 13 atoms): 860 to 4,492 s each on 16 vCPUs (AMD EPYC, Intel Xeon).", "r²SCAN bands of a film, in VASP, 2 runs (12 to 13 atoms): 5,995 to 9,308 s each on 16 vCPUs (AMD EPYC, Intel Xeon).", "r²SCAN single point of a bulk crystal, in VASP (4 atoms): 578 s on 16 vCPUs (AMD EPYC).", "PBEsol bands of a film, in VASP, 2 runs (12 to 13 atoms): 2,279 to 3,566 s each on 16 vCPUs (AMD EPYC, Intel Xeon).", "PBEsol single point of a film, in VASP, 3 runs (12 to 13 atoms): 446 to 996 s each on 16 vCPUs (Intel Xeon).", "PBEsol single point of a bulk crystal, in VASP (4 atoms): 184 s on 16 vCPUs (AMD EPYC).", "RPBE bands of a film, in VASP, 2 runs (12 to 13 atoms): 2,090 to 3,871 s each on 16 vCPUs (AMD EPYC, Intel Xeon).", "RPBE single point of a film, in VASP, 3 runs (12 to 13 atoms): 448 to 1,732 s each on 16 vCPUs (AMD EPYC, Intel Xeon).", "RPBE single point of a bulk crystal, in VASP (4 atoms): 265 s on 16 vCPUs (AMD EPYC).", "PBEsol relaxation of a film, in VASP, which ended unfinished (13 atoms): 4,462 s on 16 vCPUs (Intel Xeon).", "r²SCAN relaxation of a film, in VASP, which ended unfinished (13 atoms): 5,122 s on 16 vCPUs (Intel Xeon).", "r²SCAN relaxation of a molecule, in VASP, 2 runs (2 atoms): 21 to 35 s each on 16 vCPUs (AMD EPYC).", "r²SCAN single point of a molecule, in VASP (2 atoms): 20 s on 16 vCPUs (AMD EPYC).", "PBEsol relaxation of a molecule, in VASP, 2 runs (2 atoms): 8 to 25 s each on 16 vCPUs (AMD EPYC, Intel Xeon).", "PBEsol single point of a molecule, in VASP (2 atoms): 11 s on 16 vCPUs (AMD EPYC).", "RPBE relaxation of a molecule, in VASP, 2 runs (2 atoms): 7 to 18 s each on 16 vCPUs (AMD EPYC, Intel Xeon).", "RPBE single point of a molecule, in VASP (2 atoms): 19 s on 16 vCPUs (AMD EPYC).", "PBEsol bands with spin–orbit coupling of a film, in VASP (13 atoms): 6,752 s on 16 vCPUs (AMD EPYC)."]}